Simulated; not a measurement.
{"material": "amorphous Hf₆₀Y₂₂Al₁₈ oxynitride with 20% N", "family": "amorphous high-κ oxides", "design": {"base": "Hf", "second": "Y", "second_percent": 22, "third": "Al", "third_percent": 18, "fourth": null, "fourth_percent": 0, "nitrogen": 20}, "nominal_atomic_percent": {"Al": 6.83, "Hf": 22.76, "N": 12.41, "O": 49.66, "Y": 8.34}, "method": "One cell of this glass, which learned potentials quenched from the melt and DFT then relaxed. One cell's values scatter about the glass's. Springs kept the hot anions from pairing. So fast a quench leaves more disorder than a real glass has, and the composition may really crystallise or unmix. VASP then calculated the cells in r²SCAN+rVV10 at one k-point, without spin. A cell counts as relaxed if no force is over 0.15 eV/Å. A learned potential proposes how the ions follow a strain or a field, and directions in which it slides are pinned. That can leave one cell's modulus a fifth too high. The moduli are Voigt's averages, an upper bound. Neighbours are counted within 1.32 times the cation's usual distance to its three nearest anions, and their means are over the cations. The mean bond length averages each kind of bond's median. The formation energy is from the elements' crystals and molecules, whose runs had their own cutoff and k-meshes, with no correction. The electrons' responses are plain r²SCAN's. The spectrum is of independent electrons on a finer mesh, with the empty bands raised by HSE06's shift. Tauc's line is fitted where α is 30,000 to 200,000 per cm, and no gap is given where it ends well below the cells' lowest transitions. The index is at 633 nm, from ε∞ in a finite field, with that spectrum's dispersion.", "check_against_measurements": {"summary": "Against measurements on dense films and bulk glasses of oxides and oxynitrides, this method's mean error, and its root-mean-square error in a change, were: density 1% low and 5% (45 cases); Young's modulus 18% low and 21% (29 cases); index 1% high and 3% (34 cases); dielectric constant κ 3% low and 37% (76 cases); Tauc gap 13% low and 23% (31 cases, and 1 with no value). Over amorphous materials of all sorts, they were 1% high and 2% for 50 bond lengths, and 1% high and 13% for 53 coordination numbers. No formation energy or thermal conductivity was compared.", "properties": {"density": {"bar": "met", "least_change_taken_as_resolved": "12%"}, "Young's modulus": {"bar": "missed, with an error in a change of 21% (23% among films), against a bar of 11% and 64% for predicting no change", "least_change_taken_as_resolved": "26%"}, "refractive index": {"bar": "missed, with an error in a change of 4.1% among films, against a bar of 3.5% and 19% for predicting no change", "least_change_taken_as_resolved": "7%"}, "dielectric constant κ": {"bar": "missed, with an error in a change of 37% (45% among films), against a bar of 15% and 90% for predicting no change", "least_change_taken_as_resolved": "57%"}, "Tauc gap": {"bar": "missed, with an error in a change of 23%, against a bar of 9% and 39% for predicting no change", "least_change_taken_as_resolved": "26%"}, "mean bond length": {"bar": "missed, with an error in a change of 2.7% among films, against a bar of 2% and 22% for predicting no change", "least_change_taken_as_resolved": "4%"}, "mean coordination number": {"bar": "missed, with an error in a change of 13% (15% among films), against a bar of 10% and 69% for predicting no change", "least_change_taken_as_resolved": "17%"}}}, "atoms_in_the_cell": {"Al": 7, "Hf": 23, "N": 13, "O": 49, "Y": 8}, "density_g_per_cm3": 7.691, "youngs_modulus_gpa": 141.887, "mean_coordination": 5.842, "mean_bond_length_angstrom": 2.123, "formation_energy_ev_per_atom": -3.208, "static_dielectric_constant": 17.82, "refractive_index": 2.147, "tauc_gap_ev": 3.551, "bulk_modulus_gpa": 122.521, "shear_modulus_gpa": 54.28, "electronic_dielectric_constant": 4.42, "hse06_gap_between_levels_at_gamma_ev": 3.68, "failures": [], "structure_from_the_learned_potential": {"cubic_cell_side_angstrom": 10.895, "positions_angstrom": {"Al": [[0.764, 5.487, 7.575], [5.171, 6.105, 10.767], [10.712, 7.138, 9.549], [3.337, 6.937, 2.988], [9.507, 1.072, 8.35], [6.855, 0.755, 6.561], [3.04, 3.984, 1.366]], "Hf": [[1.329, 1.783, 6.753], [0.018, 2.131, 3.385], [7.069, 2.064, 4.061], [3.825, 10.796, 6.498], [3.642, 1.799, 3.672], [9.212, 3.691, 6.063], [8.862, 10.36, 2.613], [8.097, 5.766, 0.117], [10.668, 10.453, 0.141], [5.336, 1.301, 9.268], [4.984, 3.24, 6.265], [8.613, 2.245, 0.698], [4.799, 7.033, 5.436], [6.736, 9.244, 0.293], [5.888, 2.936, 1.31], [10.832, 3.373, 10.002], [8.849, 4.721, 2.869], [5.566, 10.012, 4.055], [0.678, 5.202, 1.648], [7.285, 3.704, 8.588], [4.695, 8.646, 8.936], [3.589, 0.389, 0.777], [7.146, 7.379, 3.083]], "N": [[0.25, 8.975, 9.775], [5.048, 10.309, 10.582], [5.023, 0.934, 5.079], [7.276, 1.335, 2.147], [0.261, 2.802, 5.391], [7.021, 2.586, 6.232], [5.254, 3.252, 8.299], [8.865, 3.075, 4.066], [7.391, 4.201, 1.518], [10.144, 3.771, 1.346], [9.927, 1.358, 10.103], [6.785, 2.161, 10.354], [3.928, 7.29, 10.175]], "O": [[2.734, 5.736, 1.856], [10.833, 5.629, 3.456], [0.359, 8.819, 5.416], [0.498, 6.627, 0.269], [4.575, 4.478, 0.464], [2.233, 4.647, 7.178], [5.434, 3.067, 3.439], [9.964, 1.123, 1.798], [6.448, 7.123, 0.817], [8.043, 5.965, 4.285], [5.612, 0.03, 7.649], [3.646, 1.755, 10.155], [10.821, 0.347, 7.364], [6.527, 5.48, 9.653], [8.733, 6.605, 1.837], [1.991, 0.106, 5.764], [3.181, 3.046, 5.14], [7.39, 0.051, 4.89], [2.52, 8.377, 2.459], [3.37, 1.748, 7.349], [10.149, 0.286, 4.12], [1.776, 1.05, 3.225], [1.741, 3.64, 2.793], [0.015, 5.104, 9.077], [3.791, 2.343, 1.671], [8.022, 5.015, 7.237], [8.957, 8.101, 6.71], [10.681, 9.552, 1.998], [1.149, 2.553, 8.629], [8.805, 8.682, 3.809], [1.773, 3.923, 0.076], [9.242, 2.748, 7.847], [6.748, 9.36, 2.408], [4.069, 9.202, 5.169], [8.964, 6.912, 9.621], [1.868, 10.491, 0.48], [10.614, 5.301, 6.159], [5.269, 7.562, 7.339], [5.086, 6.912, 3.235], [8.227, 0.204, 7.521], [6.406, 8.239, 4.856], [3.141, 9.612, 8.05], [4.237, 10.826, 2.684], [6.704, 8.545, 9.349], [8.75, 3.983, 10.097], [0.817, 7.154, 7.982], [8.555, 10.017, 0.522], [2.915, 6.557, 4.673], [5.184, 5.139, 5.841]], "Y": [[2.073, 8.148, 0.321], [7.517, 7.094, 7.865], [1.708, 4.656, 4.903], [9.914, 7.11, 5.009], [3.078, 3.601, 9.002], [9.301, 10.053, 5.838], [1.031, 9.233, 7.612], [1.304, 9.822, 3.696]]}}, "structure_relaxed_by_dft": {"cubic_cell_side_angstrom": 10.884, "positions_angstrom": {"Al": [[0.776, 5.479, 7.578], [5.166, 6.103, 10.763], [10.707, 7.109, 9.531], [3.338, 6.951, 2.988], [9.558, 1.092, 8.301], [6.863, 0.739, 6.552], [3.037, 3.976, 1.39]], "Hf": [[1.421, 1.866, 6.7], [0.013, 2.134, 3.348], [7.028, 2.056, 4.064], [3.837, 10.759, 6.49], [3.614, 1.767, 3.689], [9.195, 3.709, 6.052], [8.837, 10.349, 2.61], [8.067, 5.761, 0.106], [10.622, 10.43, 0.129], [5.262, 1.299, 9.229], [4.952, 3.19, 6.286], [8.585, 2.229, 0.682], [4.796, 7.01, 5.432], [6.684, 9.248, 0.31], [5.863, 2.916, 1.299], [10.813, 3.359, 9.978], [8.835, 4.702, 2.869], [5.57, 9.989, 4.048], [0.687, 5.204, 1.653], [7.271, 3.701, 8.572], [4.692, 8.627, 8.913], [3.538, 0.404, 0.794], [7.163, 7.368, 3.099]], "N": [[0.217, 8.963, 9.738], [4.986, 10.307, 10.561], [5.051, 0.934, 5.085], [7.229, 1.317, 2.151], [0.247, 2.818, 5.358], [7.018, 2.589, 6.272], [5.23, 3.298, 8.315], [8.838, 3.056, 4.072], [7.39, 4.176, 1.512], [10.159, 3.735, 1.38], [9.916, 1.355, 10.075], [6.735, 2.15, 10.335], [3.92, 7.281, 10.159]], "O": [[2.743, 5.729, 1.88], [10.827, 5.635, 3.456], [0.386, 8.832, 5.397], [0.51, 6.624, 0.269], [4.56, 4.478, 0.463], [2.232, 4.607, 7.17], [5.373, 3.046, 3.448], [9.929, 1.102, 1.778], [6.429, 7.112, 0.835], [8.059, 5.948, 4.309], [5.634, 10.88, 7.641], [3.609, 1.774, 10.176], [10.878, 0.393, 7.313], [6.51, 5.492, 9.646], [8.71, 6.578, 1.839], [2.054, 0.183, 5.673], [3.072, 2.933, 5.222], [7.401, 0.049, 4.866], [2.528, 8.384, 2.433], [3.452, 1.701, 7.415], [10.151, 0.28, 4.086], [1.755, 1.051, 3.115], [1.76, 3.642, 2.812], [0.018, 5.115, 9.079], [3.772, 2.342, 1.687], [8.018, 5.031, 7.249], [9.012, 8.116, 6.73], [10.652, 9.523, 1.984], [1.17, 2.576, 8.608], [8.799, 8.659, 3.808], [1.764, 3.929, 0.102], [9.271, 2.777, 7.841], [6.747, 9.339, 2.417], [4.087, 9.176, 5.174], [8.96, 6.89, 9.611], [1.832, 10.47, 0.461], [10.622, 5.304, 6.162], [5.277, 7.531, 7.329], [5.085, 6.932, 3.245], [8.266, 0.23, 7.479], [6.422, 8.213, 4.872], [3.128, 9.584, 8.031], [4.224, 10.81, 2.701], [6.691, 8.542, 9.358], [8.735, 3.965, 10.099], [0.88, 7.14, 7.991], [8.511, 10.007, 0.519], [2.903, 6.576, 4.67], [5.108, 5.088, 5.799]], "Y": [[2.063, 8.161, 0.302], [7.532, 7.11, 7.859], [1.711, 4.662, 4.892], [9.931, 7.111, 5.009], [3.086, 3.667, 9.054], [9.326, 10.058, 5.815], [1.019, 9.226, 7.593], [1.289, 9.828, 3.652]]}}, "run_times": ["melt and quench on the learned potential PET-MAD-S 1.6 (with VASP's single points, to correct its pressure), 6 runs (98 to 103 atoms): 3,086 to 10,502 s each on 4 vCPUs (AMD EPYC, Intel Xeon).", "r²SCAN+rVV10 relaxation in VASP, 6 runs (98 to 103 atoms): 502 to 724 s each on 16 vCPUs (AMD EPYC, Intel Xeon).", "r²SCAN response to a field in VASP, 4 runs (98 to 100 atoms): 1,316 to 1,814 s each on 16 vCPUs (AMD EPYC).", "r²SCAN+rVV10 force constants in VASP, 4 runs (98 to 100 atoms): 405 to 1,919 s each on 16 vCPUs (AMD EPYC, Intel Xeon).", "r²SCAN+rVV10 elastic constants in VASP, 6 runs (98 to 103 atoms): 898 to 1,405 s each on 16 vCPUs (AMD EPYC, Intel Xeon).", "HSE06 levels in VASP, 4 runs (98 to 100 atoms): 250 to 441 s each on 16 vCPUs (AMD EPYC, Intel Xeon).", "r²SCAN optical spectrum in VASP, 4 runs (98 to 100 atoms): 438 to 951 s each on 16 vCPUs (AMD EPYC)."]}